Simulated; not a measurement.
{"formula": "BeAlSiO4(OH)", "space_group": "P2_1/c", "property": "Seebeck coefficient against doping and temperature", "of": {"carriers": "electrons"}, "method": {"name": "Boltzmann equation at a constant relaxation time, on HSE06's bands with spin–orbit coupling, as our own script fitted them to its levels and r²SCAN's", "program": "The DFT code and BoltzTraP2 26.3.1", "known_error": "In our only tests with gaps over 1 eV in r²SCAN, on three oxides and TiCoSb, whose gaps reach 2.2 eV, it fell short of all 14 measured coefficients, typically by a third. Our checks add no k-points between the lines that a note describes, so a value can occasionally be off by several times what they show, above all where many bands cross near an edge, as in a supercell."}, "notes": ["Each mass is that of one parabolic band with as many electrons and the same conductivity or Seebeck coefficient.", "The values without an axis are for grains of all orientations side by side. In so low a symmetry the axes are the conductivity's principal ones, which are found anew at each doping and temperature.", "While one sign of carrier conducts, the coefficient depends on how the relaxation time changes with energy, and not on its length. The second set of values has scattering in proportion to the density of states, which in doped crystals missed measurements by more, nearly always falling short, and sometimes had the wrong sign.", "The highest power factor is sought among the dopings of 10¹⁷ to 10²¹ per cm³ that give the coefficient the carriers' own sign, and leave the Fermi level within 0.5 eV of the gap.", "Doping only moves the Fermi level in the static crystal's bands, which is crude at 10²¹ per cm³. Phonon drag and polarons are left out, and whether the crystal can be so doped or so heated isn't calculated.", "The remaining notes are on the crystal's structure and ground state.", "The gap in r²SCAN is typically 20 to 30% too narrow, by our tests."], "caution": "Some of these results are doubtful; see the notes after them.", "values": {"net_doping_per_cm3": [1e+18, 1e+19, 1e+20, 1e+21], "seebeck_coefficient_microvolt_per_K": {"300 K": [-396, -206, -65, null], "600 K": [-487, -291, -119, null], "900 K": [-540, -343, -160, null]}, "seebeck_coefficient_with_scattering_by_density_of_states_microvolt_per_K": {"300 K": [-352, -166, -42, null], "600 K": [-440, -246, -84, null], "900 K": [-491, -296, -119, null]}, "seebeck_coefficient_by_axis_microvolt_per_K": {"best conducting": {"300 K": [-397, -206, -65, null], "600 K": [-487, -291, -119, null], "900 K": [-540, -343, -161, null]}, "second": {"300 K": [-396, -206, -65, null], "600 K": [-487, -292, -120, null], "900 K": [-541, -344, -161, null]}, "third": {"300 K": [-396, -206, -65, null], "600 K": [-486, -291, -118, null], "900 K": [-539, -343, -160, null]}}, "conductivity_over_relaxation_time_1e18_per_ohm_m_s": {"300 K": [0.059, 0.59, 5.7, null], "600 K": [0.058, 0.58, 5.6, null], "900 K": [0.057, 0.56, 5.5, null]}, "conductivity_over_relaxation_time_by_axis_1e18_per_ohm_m_s": {"best conducting": {"300 K": [0.061, 0.61, 5.9, null], "600 K": [0.06, 0.6, 5.8, null], "900 K": [0.059, 0.59, 5.7, null]}, "second": {"300 K": [0.059, 0.59, 5.7, null], "600 K": [0.058, 0.58, 5.6, null], "900 K": [0.057, 0.57, 5.6, null]}, "third": {"300 K": [0.057, 0.57, 5.5, null], "600 K": [0.056, 0.55, 5.4, null], "900 K": [0.054, 0.54, 5.3, null]}}, "fermi_level_above_the_conduction_band_bottom_eV": {"300 K": [-0.05, 0.02, 0.16, null], "600 K": [-0.16, -0.04, 0.15, null], "900 K": [-0.29, -0.11, 0.12, null]}, "conductivity_mass_in_electron_masses": {"300 K": [0.48, 0.48, 0.5, null], "600 K": [0.49, 0.49, 0.5, null], "900 K": [0.5, 0.5, 0.51, null]}, "seebeck_mass_in_electron_masses": {"300 K": [0.47, 0.47, 0.48, null], "600 K": [0.47, 0.47, 0.48, null], "900 K": [0.48, 0.48, 0.48, null]}, "highest_power_factor_over_relaxation_time_1e10_W_per_m_K2_s": {"300 K": 2.9, "600 K": 8.0, "900 K": 15}, "doping_at_that_power_factor_per_cm3": {"300 K": 3e+19, "600 K": 8e+19, "900 K": 1e+20}, "seebeck_coefficient_at_that_power_factor_microvolt_per_K": {"300 K": -132, "600 K": -131, "900 K": -134}, "gap_of_these_bands_eV": 7.52}, "structure": {"cell": {"a": 4.632, "b": 14.328, "c": 4.778, "beta": 100.26}, "sites": [["Be", "4e", 0.043, 0.1989, 0.3262], ["Al", "4e", 0.4574, 0.555, 0.2486], ["H", "4e", 0.512, 0.2043, 0.4783], ["Si", "4e", 0.0362, 0.6004, 0.6771], ["O", "4e", 0.0261, 0.7002, 0.8434], ["O", "4e", 0.1517, 0.6229, 0.3789], ["O", "4e", 0.2631, 0.5324, 0.8815], ["O", "4e", 0.2891, 0.0532, 0.8991], ["O", "4e", 0.3789, 0.168, 0.3418]], "relaxed_in": "r²SCAN", "starting_structure": "a measured one from the Crystallography Open Database"}, "ground_state": {"method": "r²SCAN", "program": "dft", "energy_above_hull_meV_per_atom": 0, "magnetic_order": "none"}, "notes_on_the_results": {"notes": ["The bands are r²SCAN's, corrected by a fit to HSE06's own levels at 40 k-points. Near the edges the fit misses a point that is left out of it by about 2 meV, on average.", "The bands have a gap of 7.52 eV, against a gap of 6.35 eV in r²SCAN with spin–orbit coupling.", "The sums count the calculated bands' states within 1.2 eV of the band edges, with BoltzTraP2's limit on the Fermi function's argument (fd._FD_XMAX) set to 60. For the second set, our script finds the mean squared velocity at each energy in bins of 0.005 meV, on up to eight randomly shifted k-meshes.", "BoltzTraP2 interpolated the bands from 954 k-points that symmetry leaves distinct, and misses further points near the edges by about 1 meV. The crystal's lattice planes lie up to 14.3 Å apart, so each k-point near a band edge was put on a line of 16 across the zone, at right angles to those planes. As a check, the sums were repeated with lines of half as many, and with a Fourier series that is smoother from one line to the next, each time with other random shifts. That changes the given tables of Seebeck coefficients and conductivities by 3% or less, with a coefficient's size taken as at least 86 μV/K and at most 500.", "A null Seebeck coefficient at one doping is where the Fermi level would lie over 0.5 eV beyond the gap, which wasn't calculated."]}, "run_times": {"this_property": ["r²SCAN+SOC single point with band energies, 5 runs (36 atoms, 30 k-points): from 23 s (bands at 10 k-points) to 71 s (bands at 90 k-points) on 16 vCPUs (AMD EPYC), summing to 4.3 min.", "Gaussian-process model of a hybrid's correction to the bands, 3 runs: 1 to 2 s each on 4 vCPUs (AMD EPYC), summing to 5 s.", "HSE06+SOC single point with band energies, 3 runs (36 atoms, 16 k-points, light settings): from 70 s to 98 s (both of those: bands at 9 k-points) on 32 vCPUs (AMD EPYC), summing to 4.4 min.", "r²SCAN+SOC single point with band energies, 8 runs (36 atoms, 30 k-points): from 54 s (bands at 89 k-points) to 6.5 min (bands at 90 k-points) on 16 vCPUs (Intel Xeon), summing to 19 min.", "BoltzTraP2, band interpolation and Boltzmann transport, 3 runs (36 atoms, 16 bands): from 27 s (518 irreducible k-points) to 59 s (954 irreducible k-points) on 4 vCPUs (AMD EPYC), summing to 2.2 min.", "Together these used 8.7 vCPU-hours."]}}